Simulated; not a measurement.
{"formula": "La2Ir4PdGe3", "space_group": "P-4m2", "property": "orbital make-up of the electronic states", "method": {"name": "r²SCAN, with Löwdin's projections of the states", "program": "our DFT code", "known_error": "In our tests on 61 crystals, our DFT code and VASP agreed within 0.05 eV on a centre and 1 point on a share nine times in ten, but another choice of orbitals often changes a share by 10 to 60% of itself, and typically moves a centre by 0.1 eV, or by 0.3 for an early metal's d and 0.7 for a metal's p."}, "notes": ["Our DFT code projects the states on free atoms' orbitals, made orthogonal by Löwdin's method, and our own script averages over energy, so counts and shares are approximate.", "A shell's centre is the mean energy of the middle 80% of its filled states, over all its element's atoms, and its marks are the means around their 10% and 90% points. Its count includes its share of the bonds, so a formally empty shell has one too.", "Energies are from the Fermi level, and states are counted down to −12 eV, or −17 for La 5d, Ge 4s and Ge 4p. A shell may have gaps between its marks, so its centre is a mean and needn't be a level. Weight in a distant band can pull a mark far out, and the centre too.", "Densities of states are of both spins, and are converged to about 5%, except beside narrow peaks and in dips. Those at the Fermi level are averaged over about 0.1 eV, so beside a steep edge they take in its tail.", "The rest of the states lies in shells that aren't named, such as most elements' outer s, or in no orbital, as between the atoms. Most metals' empty p shells aren't projected on, so their neighbours' counts and shares take in part of that weight.", "The d shell of La is wide enough to take in part of the neighbours' states, so its weight in the filled states and at the Fermi level can be too high.", "The f shell of La is empty in the free atom, so its count is mixed in from other states, and its weight in the filled states and at the Fermi level depends much on the projection.", "These states are calculated without spin–orbit coupling, which would split Ir 5d."], "structure": {"cell": {"a": 4.211, "c": 10.601}, "sites": [["La", "2g", 0, 0.5, 0.2542], ["Ir", "1a", 0, 0, 0], ["Ir", "1b", 0.5, 0.5, 0], ["Ir", "2g", 0, 0.5, 0.6456], ["Pd", "1c", 0.5, 0.5, 0.5], ["Ge", "1d", 0, 0, 0.5], ["Ge", "2g", 0, 0.5, 0.8754]], "relaxed_in": "r²SCAN", "starting_structure": "a calculated one from the Alexandria database"}, "values": {"filled_shells": {"La 5d": {"electrons_per_atom": 2.1, "centre_eV": -2.94, "lower_mark_eV": -7.7, "upper_mark_eV": -0.6}, "La 4f": {"electrons_per_atom": 0.2, "centre_eV": -2.03, "lower_mark_eV": -4.7, "upper_mark_eV": -0.4}, "Ir 5d": {"electrons_per_atom": 8.1, "centre_eV": -2.87, "lower_mark_eV": -5.0, "upper_mark_eV": -1.1}, "Pd 4d": {"electrons_per_atom": 9.2, "centre_eV": -3.19, "lower_mark_eV": -4.8, "upper_mark_eV": -0.9}, "Ge 4s": {"electrons_per_atom": 1.4, "centre_eV": -9.47, "lower_mark_eV": -10.6, "upper_mark_eV": -3.9}, "Ge 4p": {"electrons_per_atom": 2.8, "centre_eV": -4.08, "lower_mark_eV": -6.3, "upper_mark_eV": -1.1}}, "states_at_the_fermi_level_per_eV_per_atom": 0.42, "mean_states_per_eV_per_atom_in_ranges_from_the_fermi_level": {"−1.5 to 0 eV": 0.76, "−0.3 to 0 eV": 0.4, "0 to 0.3 eV": 0.48, "0 to 1.5 eV": 0.53}, "shares_at_the_fermi_level_percent": {"Ir 5d": 37, "Ge 4p": 19, "La 5d": 18, "Pd 4d": 10, "La 4f": 3, "Ge 4s": 3, "the rest": 9}, "states_at_the_fermi_level_per_eV_per_atom_of_its_element": {"La 5d": 0.38, "La 4f": 0.073, "Ir 5d": 0.39, "Pd 4d": 0.43, "Ge 4s": 0.048, "Ge 4p": 0.27}}, "ground_state": {"method": "r²SCAN", "program": "our DFT code", "energy_above_hull_meV_per_atom": 54, "magnetic_order": "none"}, "notes_on_the_results": {"notes": ["Within 1.5 eV of the Fermi level the density of states, per eV and atom and averaged over about 0.1 eV, is highest (1.25) at −1.15 eV. Within 1.5 eV of the Fermi level it is lowest (0.33) at +0.70 eV."]}, "run_times": {"this_property": ["Our DFT code, r²SCAN single point with density of states (10 atoms, 324 k-points, 1,792-point k-mesh for the density of states): 31 s on 16 vCPUs (AMD EPYC)."]}}